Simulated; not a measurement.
{"formula": "Cu3P4S3I3", "space_group": "Pnma", "property": "orbital make-up of the electronic states", "method": {"name": "r²SCAN+rVV10, with Löwdin's projections of the states", "program": "our DFT code", "known_error": "In our tests on 61 crystals, our DFT code and VASP agreed within 0.05 eV on a centre and 1 point on a share nine times in ten, but another choice of orbitals often changes a share by 10 to 60% of itself, and typically moves a centre by 0.1 eV, or by 0.3 for an early metal's d and 0.7 for a metal's p."}, "notes": ["Our DFT code projects the states on free atoms' orbitals, made orthogonal by Löwdin's method, and our own script averages over energy, so counts and shares are approximate.", "A shell's centre is the mean energy of the middle 80% of its filled states, over all its element's atoms, and its marks are the means around their 10% and 90% points. Its count includes its share of the bonds, so a formally empty shell has one too.", "Energies are from the valence-band top, and states are counted down to −12 eV, or −17 for P 3p, S 3p and I 5p. A shell may have gaps between its marks, so its centre is a mean and needn't be a level. Weight in a distant band can pull a mark far out, and the centre too.", "The shares of the highest filled and the lowest empty state are means over any states that are degenerate with them. Those within 0.3 eV can differ, since a flatter band nearby can outweigh that state.", "The rest of the states lies in shells that aren't named, such as most elements' outer s, or in no orbital, as between the atoms. Most metals' empty p shells aren't projected on, so their neighbours' counts and shares take in part of that weight.", "These states are calculated without spin–orbit coupling, which would split I 5p.", "The remaining notes are on the crystal's structure and ground state.", "r²SCAN binds monovalent Cu in halides too weakly against divalent Cu and the metal, by 0.3 to 0.5 eV for each Cu atom in our tests against measurement. So it makes the real CuCl, CuBr and CuI unstable, and halides with less Cu too stable.", "r²SCAN+rVV10 puts Cu's and Ag's filled d levels too high, so such a compound's gap is typically 0.6 to 1.1 eV too narrow, and can close."], "values": {"filled_shells": {"Cu 3d": {"electrons_per_atom": 9.8, "centre_eV": -1.96, "lower_mark_eV": -3.6, "upper_mark_eV": -0.8}, "P 3p": {"electrons_per_atom": 3.2, "centre_eV": null, "lower_mark_eV": null, "upper_mark_eV": -1.3}, "S 3p": {"electrons_per_atom": 4.3, "centre_eV": null, "lower_mark_eV": null, "upper_mark_eV": -1.7}, "I 5p": {"electrons_per_atom": 5.5, "centre_eV": -2.83, "lower_mark_eV": -4.6, "upper_mark_eV": -0.6}}, "shares_within_0.3_eV_of_the_valence_band_top_percent": {"Cu 3d": 44, "I 5p": 38, "P 3p": 10, "S 3p": 3, "the rest": 5}, "shares_within_0.3_eV_of_the_conduction_band_bottom_percent": {"S 3p": 41, "P 3p": 27, "Cu 3d": 2, "I 5p": 2, "the rest": 28}, "shares_of_the_highest_filled_state_percent": {"Cu 3d": 42, "I 5p": 36, "P 3p": 14, "S 3p": 2, "the rest": 5}, "shares_of_the_lowest_empty_state_percent": {"S 3p": 40, "P 3p": 28, "Cu 3d": 2, "I 5p": 1, "the rest": 29}}, "structure": {"cell": {"a": 19.151, "b": 10.015, "c": 6.95}, "sites": [["Cu", "4c", 0.1317, 0.25, 0.0291], ["Cu", "8d", 0.1814, 0.0153, 0.5354], ["P", "4c", 0.023, 0.25, 0.1174], ["P", "4c", 0.3531, 0.25, 0.4201], ["P", "8d", 0.1123, 0.6364, 0.6586], ["S", "4c", 0.443, 0.25, 0.5922], ["S", "8d", 0.0077, 0.5872, 0.71], ["I", "4c", 0.1398, 0.25, 0.6575], ["I", "8d", 0.193, 0.0377, 0.1646]], "relaxed_in": "r²SCAN+rVV10", "starting_structure": "a calculated one from the Materials Project"}, "ground_state": {"method": "r²SCAN+rVV10", "program": "our DFT code", "energy_above_hull_meV_per_atom": 16, "magnetic_order": "none"}, "notes_on_the_results": {"notes": ["Part of P 3p lies far down, among the s bands, which pull its lower mark down to −11.5 eV, and can pull its centre too, which comes out at −4.87 eV, so neither is given as a value.", "Part of S 3p lies far down, among the s bands, which pull its lower mark down to −8.4 eV, and can pull its centre too, which comes out at −4.05 eV, so neither is given as a value."]}, "run_times": {"this_property": ["Our DFT code, r²SCAN+rVV10 single point with density of states (52 atoms, 36 k-points, 144-point k-mesh for the density of states): 3.2 min on 16 vCPUs (AMD EPYC)."]}}